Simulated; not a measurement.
{"material": "Au₂Pb on O-terminated diamond(001)", "family": "contacts to diamond", "design": {"semiconductor": "diamond", "face": "(001)", "contact": "Au2Pb", "termination": "O"}, "name": "Au₂Pb on O-terminated diamond(001)", "semiconductor": "diamond", "semiconductor_face": "(001)", "contact": "Au2Pb", "contact_structure": "relaxed from COD 1510457", "contact_space_group": "Fd-3m", "spin": "none, so any magnetic order is left out", "terminating_element": "O", "segregated_element": null, "method": "Periodic cells of alternating semiconductor and contact, each with two interfaces and its own orientation of the contact, which takes the strain. The learned potential PET-MAD chose each cell's endings and arrangement. Our DFT code then relaxed all but the semiconductor's middle in r²SCAN (PAW, 480 eV). A barrier joins r²SCAN's Fermi level to the bulk's HSE06 band edges through the electrostatic potential in that middle, with spin–orbit coupling in the valence edge. It and the interface energy are means of the cell's two interfaces. The interface energy is against the bulk semiconductor and the strained contact, whose strain energy is the learned potential's, at the chemical potentials given, which are in the middle of any range that is left free, and against the pure element for any added atoms. That with no reservoir has each cell at the potentials that favour it least, of those that the two crystals allow. A relaxation has settled once its forces are under 0.12 eV/Å and the next step promises under 0.03 eV, or once they are under 0.35 eV/Å and two steps have gained under 0.03 eV.", "check_against_measurements": {"summary": "This method failed its comparison with measurements on such contacts. Against published hole barriers of 38 contacts on bare or terminated diamond, it was 0.62 eV off (root mean square), and 0.31 eV too high on average. The difference between two contacts or terminations was 0.66 eV off, which ties with the 0.67 eV of predicting none. Compounds and interface energies are unchecked. That comparison came before terminated faces were made to keep their order, and a rerun of most of those cases was no better. The calculated gap is 5.30 eV, against a measured 5.47 (as quoted by Baumann and Nemanich, Journal of Applied Physics 83, 2072, 1998). So these values are this method's, and aren't known to be a real contact's.", "properties": {}}, "notes": ["with one cell, the barrier is that of the arrangement found, and another search could give a different one", "the interface energy includes the added atoms' binding, against their own gas or crystal, so it can be negative", "every interface is clean and at 0 K; the search lets the outer 3 to 4 Å of each crystal mix, which for a reactive metal can take up most or all of the contact, as that may be only 11 Å thick", "the search is short and can miss the lowest arrangement, and the barriers have no image lowering or band bending", "the k-mesh is shifted to leave out the zone's centre, so states at a band's very edge aren't sampled; a negative barrier means that the Fermi level lies in the band, and its size is rough", "VASP supplied the band edges' small steps from the k-mesh to the true extrema, and the spin–orbit shift", "each face has one terminating atom for each of its outer atoms, and the search favoured arrangements that keep that layer on it under the contact"], "caution": "Some of these results are doubtful; see the notes after them.", "electron_barrier_eV": 1.57, "hole_barrier_eV": 3.73, "hse06_band_gap_eV": 5.3, "interface_energy_J_per_m2": -0.86, "interface_energy_with_no_reservoir_J_per_m2": -0.84, "values_are": "means over the cells", "cells_without_a_result": 0, "barrier_standard_error_eV": 0.52, "barrier_standard_error_is": "from the 0.52 eV by which such a contact's cells usually scatter", "chemical_potentials_against_the_elements_eV": {"C": 0.0, "Au": -0.04, "Pb": -0.09}, "cells": [{"contact_face": "(100)", "contact_strains_percent": [-1.0, -1.0], "area_angstrom2": 31.7, "formula": "C90Au12O10Pb7", "electron_barrier_eV": 1.57, "hole_barrier_eV": 3.73, "interface_energy_J_per_m2": -0.86, "k_mesh": [6, 6, 1], "largest_force_eV_per_angstrom": 0.356, "relaxation_settled": false, "thickest_mixed_layer_angstrom": 0.0, "contact_atoms": 19, "contact_atoms_over_3.6_angstrom_from_the_semiconductors": 19, "structure_from_the_learned_potential": {"lattice_angstrom": [[2.518, 5.035, 0.0], [-5.035, 2.518, 0.0], [0.72, 1.945, 33.823]], "species": ["Au", "Au", "Au", "Au", "Pb", "Pb", "O", "O", "O", "O", "O", "C", "C", "C", "C", "C", "C", "C", "C", "C", "C", "C", "C", "C", "C", "C", "C", "C", "C", "C", "C", "C", "C", "C", "C", "C", "C", "C", "C", "C", "C", "C", "C", "C", "C", "C", "C", "C", "C", "C", "C", "C", "C", "C", "C", "C", "C", "C", "C", "C", "C", "C", "C", "C", "C", "C", "C", "C", "C", "C", "C", "C", "C", "C", "C", "C", "C", "C", "C", "C", "C", "C", "C", "C", "C", "C", "C", "C", "C", "C", "C", "C", "C", "C", "C", "C", "C", "C", "C", "C", "C", "O", "O", "O", "O", "O", "Pb", "Pb", "Au", "Au", "Au", "Au", "Pb", "Au", "Au", "Pb", "Au", "Au", "Pb"], "cartesian_positions_angstrom": [[-1.334, 1.178, -14.432], [0.054, 3.633, -14.296], [-2.405, 3.239, -12.845], [-2.714, 6.962, -12.589], [0.51, 2.121, -11.604], [-0.492, 5.445, -11.676], [-1.26, 6.29, -8.811], [1.255, 3.776, -8.8], [-1.252, 1.255, -8.808], [-3.777, 3.783, -8.808], [-1.263, 3.78, -8.805], [-3.769, 2.513, -7.994], [-1.263, 2.518, -7.984], [-3.774, 5.039, -7.97], [1.267, 5.034, -7.976], [-1.25, 5.034, -7.981], [0.013, 0.001, -7.119], [-2.52, 2.52, -7.115], [-2.506, 5.036, -7.115], [-0.005, 2.524, -7.114], [0.005, 5.034, -7.118], [-2.517, 3.779, -6.22], [-2.517, 6.295, -6.225], [0.002, 1.263, -6.228], [0.008, 6.29, -6.225], [0.0, 3.78, -6.223], [-1.258, 3.783, -5.335], [-1.251, 1.267, -5.335], [-3.78, 3.774, -5.337], [1.258, 3.781, -5.334], [-1.254, 6.285, -5.341], [-1.256, 5.035, -4.44], [1.258, 5.043, -4.446], [-1.258, 2.525, -4.448], [-3.779, 5.034, -4.448], [-3.777, 2.512, -4.451], [0.0, 5.036, -3.561], [-2.518, 2.518, -3.561], [-2.518, 5.036, -3.561], [0.0, 0.0, -3.561], [0.0, 2.518, -3.561], [0.0, 6.294, -2.67], [-2.518, 3.777, -2.67], [-2.518, 6.294, -2.67], [0.0, 1.259, -2.67], [0.0, 3.777, -2.67], [1.259, 3.777, -1.78], [-1.259, 1.259, -1.78], [-1.259, 3.777, -1.78], [-1.259, 6.294, -1.78], [-3.777, 3.777, -1.78], [1.259, 5.036, -0.89], [-1.259, 2.518, -0.89], [-1.259, 5.036, -0.89], [-3.777, 2.518, -0.89], [1.259, 2.518, -0.89], [-2.518, 5.036, 0.0], [0.0, 0.0, 0.0], [0.0, 2.518, 0.0], [0.0, 5.036, 0.0], [-2.518, 2.518, 0.0], [-2.518, 6.294, 0.89], [0.0, 1.259, 0.89], [0.0, 3.777, 0.89], [-2.518, 1.259, 0.89], [-2.518, 3.777, 0.89], [-1.259, 3.777, 1.78], [-1.259, 6.294, 1.78], [-3.777, 3.777, 1.78], [1.259, 3.777, 1.78], [-1.259, 1.259, 1.78], [-1.259, 5.036, 2.67], [-3.777, 2.518, 2.67], [1.259, 2.518, 2.67], [1.259, 5.036, 2.67], [-1.259, 2.518, 2.67], [0.0, 2.518, 3.561], [0.0, 5.036, 3.561], [-2.518, 2.518, 3.561], [-2.518, 5.036, 3.561], [0.0, 0.0, 3.561], [-2.513, 3.778, 4.449], [-0.0, 1.26, 4.449], [-0.0, 3.776, 4.451], [-2.517, 6.292, 4.446], [0.005, 6.294, 4.45], [-1.257, 1.259, 5.34], [-3.773, 3.778, 5.337], [1.262, 3.781, 5.338], [-1.259, 6.291, 5.338], [-1.259, 3.776, 5.341], [-3.774, 2.519, 6.23], [1.261, 5.038, 6.234], [-1.26, 2.516, 6.23], [1.261, 2.523, 6.23], [-1.257, 5.035, 6.237], [-5.032, 2.52, 7.096], [-2.518, 5.034, 7.099], [0.006, 5.038, 7.096], [0.0, 2.518, 7.084], [-2.517, 2.521, 7.095], [0.004, 3.772, 7.919], [0.007, 1.264, 7.913], [-2.514, 3.777, 7.924], [-2.524, 6.296, 7.924], [-2.515, 1.261, 7.921], [-3.994, 2.054, 10.727], [-0.624, 3.077, 10.776], [0.826, 5.336, 11.66], [-2.831, 4.916, 11.943], [-2.366, 2.5, 13.444], [0.168, 1.276, 13.528], [0.091, 4.304, 14.3], [-3.113, 4.019, 15.742], [-1.961, 6.565, 15.193], [-1.073, 1.74, 16.477], [1.614, 3.562, 17.648], [-0.872, 4.918, 17.241], [-3.663, 2.851, 18.619]]}, "structure_relaxed_in_r2scan": {"lattice_angstrom": [[2.518, 5.035, 0.0], [-5.035, 2.518, 0.0], [0.571, 1.337, 35.61]], "species": ["Au", "Au", "Au", "Au", "Pb", "Pb", "O", "O", "O", "O", "O", "C", "C", "C", "C", "C", "C", "C", "C", "C", "C", "C", "C", "C", "C", "C", "C", "C", "C", "C", "C", "C", "C", "C", "C", "C", "C", "C", "C", "C", "C", "C", "C", "C", "C", "C", "C", "C", "C", "C", "C", "C", "C", "C", "C", "C", "C", "C", "C", "C", "C", "C", "C", "C", "C", "C", "C", "C", "C", "C", "C", "C", "C", "C", "C", "C", "C", "C", "C", "C", "C", "C", "C", "C", "C", "C", "C", "C", "C", "C", "C", "C", "C", "C", "C", "C", "C", "C", "C", "C", "C", "O", "O", "O", "O", "O", "Pb", "Pb", "Au", "Au", "Au", "Au", "Pb", "Au", "Au", "Pb", "Au", "Au", "Pb"], "cartesian_positions_angstrom": [[-0.78, 1.262, -15.555], [0.056, 4.065, -15.058], [-1.868, 2.76, -13.433], [-3.166, 6.353, -12.78], [0.639, 1.305, -12.99], [-0.563, 5.333, -12.212], [-1.272, 6.29, -8.799], [1.252, 3.768, -8.802], [-1.246, 1.253, -8.797], [-3.764, 3.77, -8.802], [-1.252, 3.771, -8.792], [-3.778, 2.516, -7.992], [-1.25, 2.509, -7.987], [-3.77, 5.029, -7.993], [1.256, 5.026, -7.994], [-1.262, 5.032, -7.988], [-0.002, -0.006, -7.124], [-2.516, 2.512, -7.125], [-2.518, 5.03, -7.114], [0.011, 2.511, -7.119], [-0.001, 5.03, -7.117], [-2.516, 3.767, -6.23], [-2.518, 6.292, -6.226], [0.0, 1.25, -6.23], [0.001, 6.292, -6.227], [-0.002, 3.769, -6.228], [-1.259, 3.774, -5.337], [-1.257, 1.255, -5.338], [-3.775, 3.777, -5.34], [1.256, 3.771, -5.338], [-1.259, 6.293, -5.337], [-1.259, 5.032, -4.449], [1.259, 5.03, -4.45], [-1.259, 2.515, -4.449], [-3.777, 5.032, -4.448], [-3.776, 2.518, -4.451], [0.0, 5.036, -3.561], [-2.518, 2.518, -3.561], [-2.518, 5.036, -3.561], [0.0, 0.0, -3.561], [0.0, 2.518, -3.561], [0.0, 6.294, -2.67], [-2.518, 3.777, -2.67], [-2.518, 6.294, -2.67], [0.0, 1.259, -2.67], [0.0, 3.777, -2.67], [1.259, 3.777, -1.78], [-1.259, 1.259, -1.78], [-1.259, 3.777, -1.78], [-1.259, 6.294, -1.78], [-3.777, 3.777, -1.78], [1.259, 5.036, -0.89], [-1.259, 2.518, -0.89], [-1.259, 5.036, -0.89], [-3.777, 2.518, -0.89], [1.259, 2.518, -0.89], [-2.518, 5.036, 0.0], [0.0, 0.0, 0.0], [0.0, 2.518, 0.0], [0.0, 5.036, 0.0], [-2.518, 2.518, 0.0], [-2.518, 6.294, 0.89], [0.0, 1.259, 0.89], [0.0, 3.777, 0.89], [-2.518, 1.259, 0.89], [-2.518, 3.777, 0.89], [-1.259, 3.777, 1.78], [-1.259, 6.294, 1.78], [-3.777, 3.777, 1.78], [1.259, 3.777, 1.78], [-1.259, 1.259, 1.78], [-1.259, 5.036, 2.67], [-3.777, 2.518, 2.67], [1.259, 2.518, 2.67], [1.259, 5.036, 2.67], [-1.259, 2.518, 2.67], [0.0, 2.518, 3.561], [0.0, 5.036, 3.561], [-2.518, 2.518, 3.561], [-2.518, 5.036, 3.561], [0.0, 0.0, 3.561], [-2.517, 3.774, 4.45], [-0.0, 1.257, 4.449], [0.002, 3.777, 4.452], [-2.52, 6.297, 4.452], [-0.0, 6.296, 4.45], [-1.258, 1.257, 5.338], [-3.777, 3.779, 5.336], [1.258, 3.776, 5.342], [-1.259, 6.292, 5.338], [-1.258, 3.78, 5.339], [-3.782, 2.518, 6.229], [1.258, 5.036, 6.234], [-1.261, 2.519, 6.23], [1.261, 2.516, 6.232], [-1.254, 5.036, 6.232], [-5.038, 2.515, 7.108], [-2.514, 5.037, 7.1], [-0.001, 5.038, 7.108], [0.001, 2.516, 7.102], [-2.521, 2.517, 7.103], [-0.005, 3.774, 7.912], [0.001, 1.261, 7.911], [-2.522, 3.779, 7.909], [-2.507, 6.291, 7.913], [-2.519, 1.26, 7.912], [-4.567, 1.749, 11.958], [-0.763, 3.107, 11.236], [0.511, 5.592, 12.055], [-3.311, 4.349, 12.344], [-2.346, 2.503, 14.265], [-0.011, 0.974, 14.427], [0.004, 4.234, 14.895], [-3.14, 4.224, 16.465], [-1.578, 6.584, 16.265], [-1.033, 1.618, 17.307], [1.609, 3.812, 18.337], [-1.083, 4.7, 18.281], [-3.502, 2.751, 19.736]]}}], "notes_on_the_results": {"notes": ["the relaxation of cell 1 stopped before it had settled, so those values aren't a fully relaxed interface's"]}, "run_times": ["structure search with the learned potential PET-MAD (119 atoms): 1,318 s on 16 vCPUs (AMD EPYC).", "r²SCAN relaxation in our DFT code (119 atoms): 264 s on 16 vCPUs (AMD EPYC).", "r²SCAN single point in our DFT code (119 atoms): 295 s on 16 vCPUs (AMD EPYC)."]}